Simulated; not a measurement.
{"formula": "C5H18B9N", "space_group": "P-1", "property": "effective masses", "method": {"name": "r²SCAN+rVV10 without spin–orbit coupling or phonons, as the bare bands' conductivity masses, averaged over each edge's carriers at 300 K", "program": "The DFT code and BoltzTraP2 26.3.1"}, "notes": ["A carrier's mass is the harmonic mean over directions.", "The distance to the next band is the least at one k-point, among the states within 0.1 eV of the edge.", "Values are capped at 50 mₑ. A heavier mass is only rough, and the interpolation's noise can make it far too light.", "Coordinates of k are in the reciprocal axes of the conventional cell.", "The remaining notes are on the crystal's structure and ground state.", "In a crystal of molecules, the gap in r²SCAN+rVV10 was typically 35 to 45% narrower than by G₀W₀ in our tests."], "structure": {"cell": {"a": 5.709, "b": 10.026, "c": 10.184, "alpha": 88.93, "beta": 76.86, "gamma": 85.18}, "sites": [["C", "2i", 0.0188, 0.1331, 0.2123], ["C", "2i", 0.0194, 0.6454, 0.6992], ["C", "2i", 0.096, 0.2273, 0.2876], ["C", "2i", 0.174, 0.8301, 0.8464], ["C", "2i", 0.2817, 0.7014, 0.8297], ["H", "2i", 0.0325, 0.4311, 0.3591], ["H", "2i", 0.0693, 0.6097, 0.2229], ["H", "2i", 0.1051, 0.0324, 0.2004], ["H", "2i", 0.081, 0.1237, 0.8913], ["H", "2i", 0.0902, 0.1442, 0.6052], ["H", "2i", 0.1645, 0.387, 0.9977], ["H", "2i", 0.2418, 0.2033, 0.3381], ["H", "2i", 0.2507, 0.4208, 0.502], ["H", "2i", 0.2414, 0.9002, 0.9052], ["H", "2i", 0.3, 0.8082, 0.1824], ["H", "2i", 0.3328, 0.8125, 0.3699], ["H", "2i", 0.4315, 0.6671, 0.8738], ["H", "2i", 0.4037, 0.83, 0.5535], ["H", "2i", 0.4563, 0.9919, 0.3011], ["H", "2i", 0.4522, 0.5273, 0.2748], ["H", "2i", 0.4447, 0.655, 0.4435], ["H", "2i", 0.4951, 0.669, 0.1098], ["H", "2i", 0.4711, 0.138, 0.9833], ["B", "2i", 0.1354, 0.3444, 0.7546], ["B", "2i", 0.2223, 0.1927, 0.8253], ["B", "2i", 0.2297, 0.2028, 0.6484], ["B", "2i", 0.2755, 0.3506, 0.8888], ["B", "2i", 0.316, 0.3664, 0.5939], ["B", "2i", 0.3351, 0.4662, 0.7428], ["B", "2i", 0.4758, 0.1235, 0.7088], ["B", "2i", 0.4916, 0.1978, 0.8791], ["B", "2i", 0.4835, 0.7837, 0.4447], ["N", "2i", 0.2049, 0.6098, 0.7572]], "relaxed_in": "r²SCAN+rVV10", "starting_structure": "a measured one from the Crystallography Open Database"}, "values": {"electron_mass_mₑ": 5.5, "electron_masses_by_direction_mₑ": {"along a": 2.1, "at 15° from the normal to the ab plane": 27, "at 15° from the normal to the ac plane": 36}, "electron_density_of_states_mass_mₑ": 6.6, "effective_density_of_conduction_states_at_300_K_per_cm3": 4.2e+20, "conduction_bottom_at": "zone-boundary point k = (0.5, 0.5, 0)", "distance_to_the_next_conduction_band_eV": 0.0, "hole_mass_mₑ": 9.2, "hole_masses_by_direction_mₑ": {"at 13° from [1−1−1]": 4.8, "at 19° from [1−11]": 10, "at 29° from [110]": "over 50"}, "hole_density_of_states_mass_mₑ": 8.4, "effective_density_of_valence_states_at_300_K_per_cm3": 6.1e+20, "valence_top_at": "zone-boundary point k = (0.5, 0.5, 0)", "distance_to_the_next_valence_band_eV": 0.0}, "ground_state": {"method": "r²SCAN+rVV10", "program": "dft", "energy_above_hull_meV_per_atom": 200, "magnetic_order": "none"}, "notes_on_the_results": {"notes": ["Holes, whose edge lies at the zone-boundary point k = (0.5, 0.5, 0): 4.80 mₑ at 13° from [1−1−1], 10.2 at 19° from [1−11] and 55 at 29° from [110], with a harmonic mean of 9.23. Their density-of-states mass, with all bands and valleys, is 8.40 mₑ. At the edge's own wavevector, the next band lies 0.15 eV lower. Among the states within 0.1 eV of the edge, that vertical distance falls to zero.", "The remaining notes are on the crystal's structure and ground state.", "Its volume ends 5% smaller than in the measured structure from which it began. The calculation leaves out thermal and zero-point expansion."], "on_the_method": {"known_error": "We have no test on crystals of molecules or on bands as narrow as its electrons' and holes', whose masses depend strongly on the functional, and whose real carriers often hop as small polarons."}}, "run_times": {"this_property": ["r²SCAN+rVV10 single point with band energies, 5 runs (66 atoms, 16 k-points): from 15 s (bands at 50 k-points) to 49 s (bands at 320 k-points) on 16 vCPUs (AMD EPYC), summing to 2.4 min.", "BoltzTraP2, band interpolation and Boltzmann transport (66 atoms, 4 bands, 354 irreducible k-points): 4 s on 4 vCPUs (AMD EPYC).", "Together these used 39 vCPU-minutes."]}}